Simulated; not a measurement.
{"formula": "Ti0.476Hf0.524Te2", "space_group": "P-3m1", "property": "random alloy", "of": {"alloy": "Ti1-xHfxTe2", "x": 0.524}, "method": {"name": "r²SCAN+rVV10 on a special quasirandom cell of 63 atoms, at 0 K and without the entropy of mixing", "program": "The DFT code, and icet 4.0 for the arrangement", "known_error": "We have no test on such alloys, and in our tests on eight alloys of two metals, the mixing energy missed the measured or fitted one by 17 meV per atom on average, and by 48 in Cu–Au."}, "notes": ["Neither end member was found to have moments, and the cell was calculated without spin.", "The distances are means over each shared site's 6 nearest atoms.", "The formation energy is relative to hcp Hf, ω-Ti (lower in r²SCAN+rVV10 than its usual form) and trigonal Te."], "caution": "Some of these results are doubtful; see the notes after them.", "values": {"mixing_energy_meV_per_atom": 10.7, "interaction_parameter_eV_per_shared_site": 0.128, "formation_energy_eV_per_atom": -0.899, "density_g_per_cm3": 7.06, "volume_Å3_per_atom": 29.14, "volume_above_vegards_law_percent": 0.0, "mean_nearest_neighbour_distances_Å": {"Ti–Te": 2.79, "Hf–Te": 2.86}}, "structure": {"cell": {"a": 3.889, "c": 6.677}, "sites": [[{"Ti": 0.476, "Hf": 0.524}, "1a", 0, 0, 0], ["Te", "2d", "1/3", "2/3", 0.2578]], "relaxed_in": "r²SCAN+rVV10", "starting_structure": "one between the relaxed TiTe2 and HfTe2, both begun in the structure of TiTe2, which is a measured one from the Crystallography Open Database"}, "ground_state": {"method": "r²SCAN+rVV10", "program": "dft", "energy_above_hull_meV_per_atom": 11}, "notes_on_the_results": {"notes": ["Those differ slightly, which adds to the error of any difference between the runs, and can by itself fail a check.", "The mixing energy takes the end members on the cell's own k-points, and would be 10.7 meV per atom with them on their usual meshes. In our tests on small cells of metals, the k-points left errors of up to 4 meV per atom in the mixing energy.", "The structure is the supercell's average, in TiTe2's symmetry, and the atoms lie up to 0.09 Å from its sites. A learned potential took the relaxation's first steps, and DFT finished it."]}, "run_times": {"this_property": ["r²SCAN+rVV10 single point, 4 runs (3 atoms): from 6 s (450 k-points, light settings) to 8 s (450 k-points, spin-polarised, light settings) on 4 vCPUs (AMD EPYC), summing to 28 s.", "r²SCAN+rVV10 relaxation, 3 runs (3 atoms): from 9 s to 12 s (both of those: 576 k-points, spin-polarised, 6 steps) on 16 vCPUs (AMD EPYC), summing to 32 s.", "r²SCAN+rVV10 single point with band energies (3 atoms, 648 k-points, bands at 320 k-points): 15 s on 4 vCPUs (AMD EPYC).", "r²SCAN+rVV10 single point with density of states (3 atoms, 2,025 k-points): 15 s on 4 vCPUs (AMD EPYC).", "r²SCAN+rVV10+SOC single point with density of states (3 atoms, 2,025 k-points): 11 s on 16 vCPUs (AMD EPYC).", "The learned potential PET-MAD, first guess at the structure, which DFT may not use (3 atoms): 15 s on 4 vCPUs (AMD EPYC).", "r²SCAN+rVV10 single point, 6 runs (3 atoms): from 7 s (450 k-points, light settings) to 67 s (1,260 k-points) on 4 vCPUs (Intel Xeon), summing to 2.4 min.", "r²SCAN+rVV10 single point (63 atoms, 60 k-points): 2.2 min on 16 vCPUs (AMD EPYC).", "r²SCAN+rVV10 relaxation (3 atoms, 450 k-points, 6 steps): 23 s on 4 vCPUs (Intel Xeon).", "r²SCAN+rVV10 relaxation, 2 runs: 16 s (3 atoms, 2,890 k-points, 5 steps) and 9.0 min (63 atoms, 3×3×3 k-mesh, 6 steps) on 16 vCPUs (Intel Xeon).", "r²SCAN+rVV10 single point with band energies, 2 runs (3 atoms, 576 k-points): 8 s (bands at 21 k-points) and 18 s (bands at 320 k-points) on 4 vCPUs (Intel Xeon).", "r²SCAN+rVV10 single point with band energies (3 atoms, 576 k-points, bands at 943 k-points): 5 s on 16 vCPUs (AMD EPYC).", "The learned potential PET-MAD, relaxations of the shaken end members, with the choice of their supercell, 2 runs: 39 s (63 atoms) and 40 s (81 atoms) on 4 vCPUs (Intel Xeon).", "HSE06 single point with band energies (3 atoms, 196 k-points, bands at 3 k-points): 26 s on 16 vCPUs (AMD EPYC).", "HSE06 single point with band energies (3 atoms, 196 k-points, bands at 3 k-points): 9 s on 16 vCPUs (AMD EPYC).", "icet and the learned potential PET-MAD, search for a special quasirandom structure, and its relaxation to start DFT from (63 atoms): 27 s on 4 vCPUs (AMD EPYC).", "Together these used 3.8 vCPU-hours.", "Of these, the runs added for a random alloy's supercell (methods run: r²SCAN+rVV10, a learned potential, HSE06) used 3.8 vCPU-hours.", "A calculation may also rest on runs that weren't added for it.", "Its runs, timed or not, include those on its pure end members."]}}